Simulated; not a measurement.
{"formula": "Fr2NiCl5", "space_group": "P4/mmm", "property": "band gap", "method": {"name": "HSE06, without phonons or spin–orbit coupling, but for the values that name the coupling", "program": "dft", "known_error": "In our tests on 44 magnetic insulators of 3d metals, HSE06 missed the measured gap, mostly an edge of absorption, by 0.7 eV on average, and was usually too wide."}, "notes": ["Whether the gap is direct is judged in the zone of the magnetic cell, which is twice as large as the crystal's primitive cell and folds its bands.", "That is with the moments along c, and is only an estimate, since a magnet's band edges may be other states in the two methods.", "The remaining notes are on the crystal's structure and ground state.", "Nearly all the compounds of Fr from which the hull is built are copies of like elements' compounds, so a missing competing phase is likelier than usual.", "r²SCAN+U+rVV10 can choose the wrong magnetic order, or give one to a crystal that really has none."], "values": {"band_gap_eV": 1.72, "gap_type": "indirect", "least_direct_gap_eV": 1.79, "band_gap_with_spin_orbit_eV": 1.71, "sizes_of_the_largest_moments_within_atomic_spheres_μB": {"Ni": 1.04}}, "structure": {"cell": {"a": 7.155, "c": 5.113}, "sites": [["Fr", "2e", 0, 0.5, 0.5], ["Ni", "1a", 0, 0, 0], ["Cl", "1b", 0, 0, 0.5], ["Cl", "4j", 0.2222, 0.2222, 0]], "relaxed_in": "r²SCAN+U+rVV10 (U = 2.4 eV on Ni)", "starting_structure": "a guess, made by putting other elements into another crystal's structure, with its cell estimated from like compounds, by learned potentials and a fit to DFT's volumes"}, "ground_state": {"method": "r²SCAN+U+rVV10", "program": "dft", "energy_above_hull_meV_per_atom": 85, "band_gap_eV": 0.72, "band_gap_with_spin_orbit_eV": 0.72, "magnetic_order": "antiferromagnetic"}, "notes_on_the_results": {"notes": ["The gap with spin–orbit coupling is HSE06's, less the 0.01 eV that the coupling takes from the gap in r²SCAN+U+rVV10 on this structure."]}, "run_times": {"this_property": ["HSE06 single point with band energies (16 atoms, 2×2×2 k-mesh, bands at 1 k-point, spin-polarised): 18 s on 32 vCPUs (Intel Xeon)."]}}